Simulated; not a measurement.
{"formula": "NaTl2GaI4", "space_group": "P2/m", "property": "relaxed structure and formation energy", "method": {"name": "r²SCAN+rVV10", "program": "our DFT code"}, "notes": ["A learned potential took the relaxation's first steps, and DFT finished it. No distortion of lower symmetry was looked for, except any that an order of spins or orbitals brings, so the crystal may be unstable against one.", "The values with spin–orbit coupling rest on a further run, with no atom moved. All the others leave it out. In our tests on six compounds, our DFT code and VASP differed by 0.01 eV per atom on average in the coupling's effect on the formation energy.", "The hull is built from a list of measured and predicted phases of these elements, in the same method. Most of those were relaxed by a learned potential and then loosely by DFT, which in a few left the potential's cell as it was.", "Without spin–orbit coupling, which lowers free atoms of Tl, Pb, Bi and Po, the cohesive energy is too high.", "A label such as Tl1 counts that element's sites, in the structure's order.", "The formation energy is relative to bcc Na, hcp Tl, α-Ga and solid I₂.", "Our list of phases has no other structure of this formula, so none was compared.", "Without spin–orbit coupling, the gap in r²SCAN+rVV10 of a halide of Tl or Pb is typically about 10% too narrow.", "With spin–orbit coupling a gap in r²SCAN+rVV10 is usually too narrow, so it needn't be nearer the real one than the gap without."], "structure": {"cell": {"a": 8.147, "b": 4.688, "c": 8.349, "beta": 108.86}, "sites": [["Na", "1a", 0, 0, 0], ["Tl", "1f", 0, 0.5, 0.5], ["Tl", "1g", 0.5, 0, 0.5], ["Ga", "1e", 0.5, 0.5, 0], ["I", "2m", 0.2538, 0, 0.7726], ["I", "2n", 0.2382, 0.5, 0.2252]], "relaxed_in": "r²SCAN+rVV10", "before_relaxation": {"source": "a calculated one from the Alexandria database", "space_group": "P2/m", "cell": {"a": 8.348, "b": 4.809, "c": 8.448, "beta": 109.13}, "sites": [["Na", "1a", 0, 0, 0], ["Tl", "1f", 0, 0.5, 0.5], ["Tl", "1g", 0.5, 0, 0.5], ["Ga", "1e", 0.5, 0.5, 0], ["I", "2m", 0.2541, 0, 0.7722], ["I", "2n", 0.2391, 0.5, 0.2263]]}}, "values": {"formation_energy_eV_per_atom": -0.78, "energy_above_hull_meV_per_atom": 60, "cohesive_energy_eV_per_atom": 2.62, "band_gap_eV": 1.87, "gap_is_direct": false, "least_direct_gap_eV": 1.93, "density_g_per_cm3": 5.55, "volume_Å3_per_atom": 37.72, "magnetic_order": "none", "formation_energy_with_spin_orbit_eV_per_atom": -0.732, "band_gap_with_spin_orbit_eV": 1.65, "least_direct_gap_with_spin_orbit_eV": 1.71, "dimensions_of_bonding": 3, "is_polar": false, "nearest_neighbours_Å": {"Na–I": 3.23, "Ga–I": 3.26, "Tl–I": 3.45}, "neighbours": {"Na": "6 I at 3.23 Å [NaI₆ octahedron, angles 87 to 93°]", "Tl1": "6 I at 3.45 Å [TlI₆ octahedron, angles 85 to 95°]", "Tl2": "6 I (4 at 3.48 and 2 at 3.49 Å) [TlI₆ octahedron, angles 85 to 95°]", "Ga": "6 I (4 at 3.26 and 2 at 3.27 Å) [GaI₆ octahedron, angles 87 to 93°]", "I1": "1 Na at 3.23 Å, 2 Ga at 3.26 Å and 3 Tl (2 at 3.45 and 1 at 3.49 Å)", "I2": "2 Na at 3.23 Å, 1 Ga at 3.27 Å and 3 Tl (1 at 3.45 and 2 at 3.48 Å)"}, "lowest_mixture_of_other_formulas": [{"formula": "TlI", "space_group": "Cmcm", "share_of_atoms": 0.375, "formation_energy_eV_per_atom": -0.724, "structure_is_from": "the Materials Project"}, {"formula": "TlGaI3", "space_group": "P2_1/c", "share_of_atoms": 0.312, "formation_energy_eV_per_atom": -0.645, "structure_is_from": "Alexandria"}, {"formula": "NaI", "space_group": "Fm-3m", "share_of_atoms": 0.25, "formation_energy_eV_per_atom": -1.472, "structure_is_from": "the Materials Project"}, {"formula": "Ga", "share_of_atoms": 0.062}], "energy_above_that_mixture_meV_per_atom": 60}, "notes_on_the_results": {"notes": ["Through its 6 I, Na shares edges with 2 Na, 6 Tl and 4 Ga, and corners with 6 Tl. Through its 6 I, Tl1 shares edges with 4 Na, 6 Tl and 2 Ga, and corners with 6 Ga. Through its 6 I, Tl2 shares edges with 2 Na, 6 Tl and 4 Ga, and corners with 6 Na. Through its 6 I, Ga shares edges with 4 Na, 6 Tl and 2 Ga, and corners with 6 Tl.", "No moments survive from a start with parallel spins.", "The band gap is indirect, from Γ to the zone-boundary point k = (0.5, 0.5, −0.5). The least direct gap lies at the zone-boundary point k = (0.5, 0.5, −0.5). Here k is in the reciprocal axes of the conventional cell."], "on_the_method": {"known_error": "On compounds with a large volume per atom in our tests, it missed measured formation enthalpies by 0.06 eV per atom and volumes by 1.7% on average. Its competing phases and elements may have used any of our builds. Put on one zero, their energies agreed within 0.13 meV per atom in nine of ten, but about one magnetic run in fifty ended in another state."}}, "run_times": {"relaxation_and_ground_state": ["The learned potential PET-MAD, first guess at the structure, which DFT may not use (8 atoms): 10 s on 4 vCPUs (AMD EPYC).", "Our DFT code, r²SCAN+rVV10 single point, 2 runs (8 atoms): 9 s (24 k-points) and 24 s (32 k-points, spin-polarised) on 4 vCPUs (Intel Xeon).", "Our DFT code, r²SCAN+rVV10 relaxation (8 atoms, 32 k-points, 5 steps): 28 s on 4 vCPUs (Intel Xeon).", "Our DFT code, r²SCAN+rVV10 relaxation (8 atoms, 120 k-points, 4 steps): 16 s on 16 vCPUs (Intel Xeon).", "Our DFT code, r²SCAN+rVV10 single point with band energies (8 atoms, 32 k-points, bands at 88 k-points): 11 s on 16 vCPUs (Intel Xeon).", "Our DFT code, r²SCAN+rVV10 single point with band energies (8 atoms, 32 k-points, bands at 33 k-points): 19 s on 4 vCPUs (Intel Xeon).", "Our DFT code, r²SCAN+rVV10+SOC single point with band energies, 2 runs (8 atoms, 24 k-points): 5 s (bands at 10 k-points) and 16 s (with a search for the band edges over many further k-points) on 16 vCPUs.", "Together these used 19 vCPU-minutes."]}}